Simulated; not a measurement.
{"formula": "CuScSnSeS2", "space_group": "Cmcm", "property": "orbital make-up of the electronic states", "method": {"name": "r²SCAN, with Löwdin's projections of the states", "program": "our DFT code", "known_error": "In our tests on 61 crystals, our DFT code and VASP agreed within 0.05 eV on a centre and 1 point on a share nine times in ten, but another choice of orbitals often changes a share by 10 to 60% of itself, and typically moves a centre by 0.1 eV, or by 0.3 for an early metal's d and 0.7 for a metal's p."}, "notes": ["Our DFT code projects the states on free atoms' orbitals, made orthogonal by Löwdin's method, and our own script averages over energy, so counts and shares are approximate.", "A shell's centre is the mean energy of the middle 80% of its filled states, over all its element's atoms, and its marks are the means around their 10% and 90% points. Its count includes its share of the bonds, so a formally empty shell has one too.", "Energies are from the valence-band top, and states are counted down to −12 eV, or −17 for Sc 3d, Sn 5s, Sn 5p, Se 4p and S 3p. A shell may have gaps between its marks, so its centre is a mean and needn't be a level. Weight in a distant band can pull a mark far out, and the centre too.", "The shares of the highest filled and the lowest empty state are means over any states that are degenerate with them. Those within 0.3 eV can differ, since a flatter band nearby can outweigh that state.", "The rest of the states lies in shells that aren't named, such as most elements' outer s, or in no orbital, as between the atoms. Most metals' empty p shells aren't projected on, so their neighbours' counts and shares take in part of that weight.", "The d shell of Sc is wide enough to take in part of the neighbours' states, so its weight in the filled states can be too high.", "These states are calculated without spin–orbit coupling, which would split Se 4p and Sn 5p.", "The remaining notes are on the crystal's structure and ground state.", "r²SCAN puts Cu's and Ag's filled d levels too high, so such a compound's gap is typically 0.6 to 1.1 eV too narrow, and can close."], "values": {"filled_shells": {"Cu 3d": {"electrons_per_atom": 9.7, "centre_eV": -2.49, "lower_mark_eV": -4.0, "upper_mark_eV": -1.0}, "Sc 3d": {"electrons_per_atom": 1.7, "centre_eV": null, "lower_mark_eV": null, "upper_mark_eV": -1.0}, "Sn 5s": {"electrons_per_atom": 1.9, "centre_eV": -5.97, "lower_mark_eV": -8.5, "upper_mark_eV": -1.4}, "Sn 5p": {"electrons_per_atom": 1.5, "centre_eV": null, "lower_mark_eV": null, "upper_mark_eV": -1.7}, "Se 4p": {"electrons_per_atom": 4.8, "centre_eV": -3.25, "lower_mark_eV": -5.6, "upper_mark_eV": -0.7}, "S 3p": {"electrons_per_atom": 4.8, "centre_eV": -3.3, "lower_mark_eV": -5.5, "upper_mark_eV": -1.1}}, "shares_within_0.3_eV_of_the_valence_band_top_percent": {"Se 4p": 34, "S 3p": 24, "Cu 3d": 24, "Sn 5s": 9, "Sc 3d": 5, "Sn 5p": 2, "the rest": 3}, "shares_within_0.3_eV_of_the_conduction_band_bottom_percent": {"Sc 3d": 39, "Sn 5p": 38, "S 3p": 7, "Cu 3d": 4, "Se 4p": 2, "the rest": 10}, "shares_of_the_highest_filled_state_percent": {"Cu 3d": 27, "S 3p": 27, "Se 4p": 25, "Sn 5s": 16, "Sn 5p": 1, "the rest": 4}, "shares_of_the_lowest_empty_state_percent": {"Sc 3d": 41, "Sn 5p": 38, "S 3p": 6, "Cu 3d": 3, "Se 4p": 1, "the rest": 11}}, "structure": {"cell": {"a": 3.803, "b": 12.922, "c": 10.065}, "sites": [["Cu", "4c", 0, 0.4658, 0.25], ["Sc", "4a", 0, 0, 0], ["Sn", "4c", 0, 0.7689, 0.25], ["Se", "4c", 0, 0.086, 0.25], ["S", "8f", 0, 0.3691, 0.0615]], "relaxed_in": "r²SCAN", "starting_structure": "a calculated one from the Open Quantum Materials Database"}, "ground_state": {"method": "r²SCAN", "program": "our DFT code", "energy_above_hull_meV_per_atom": 102, "magnetic_order": "none"}, "notes_on_the_results": {"notes": ["Part of Sc 3d lies far down, among the s bands, which pull its lower mark down to −9.6 eV, and can pull its centre too, which comes out at −3.17 eV, so neither is given as a value.", "Part of Sn 5p lies far down, among the s bands, which pull its lower mark down to −13.3 eV, and can pull its centre too, which comes out at −5.06 eV, so neither is given as a value."]}, "run_times": {"this_property": ["Our DFT code, r²SCAN single point with density of states (12 atoms, 192 k-points, 1,350-point k-mesh for the density of states): 38 s on 16 vCPUs (AMD EPYC)."]}}